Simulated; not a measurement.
{"formula": "NaBa3RuIrO9", "space_group": "P6_3mc", "property": "magnetocrystalline anisotropy and orbital moments", "method": {"name": "r²SCAN with spin–orbit coupling, in the projected form, by second variation", "program": "dft", "known_error": "Our tests hardly cover such a crystal, and so don't give its error. r²SCAN has no unique form for spins that can tilt. On 60 random magnets with small cells, in the DFT code but with older PAW data and coarser k-meshes, the spin–orbit part in its multicollinear form, which we trust less, differed from the projected form's by a median of 21%, and had the other sign for 6. In the projected form, second variation came within 10% of self-consistent runs for 56 of the 58 of those that had both."}, "notes": ["With so heavy an element, second variation can be a third off a self-consistent result.", "With 4d and 5d ions we have set three insulators against measurements, whose sizes are uncertain by a factor of two or three. For SrRu₂O₆ and NaOsO₃ r²SCAN gave the measured easy axis, but a smaller size, by up to about five times, or fifteen with canting left out. For (NH₄)₂ReF₆, with rubidium standing in for its ammonium, it gave about twice the size that a powder's susceptibility suggests, and the other sign.", "The anisotropy is for 0 K, and includes the dipolar energy. We haven't tested the orbital moments against measurements.", "An element's sites are numbered as they come in the structure.", "The remaining notes are on the crystal's structure and ground state.", "The magnetic orders were compared without spin–orbit coupling, which is strong on Ru and Ir, and can change which is lowest.", "r²SCAN can choose the wrong magnetic order, or give one to a crystal that really has none."], "caution": "The crystal's structure or ground state is in some doubt; see the notes after the results.", "values": {"anisotropy_constant_MJ_per_m3": 1.46, "anisotropy_energy_meV_per_magnetic_atom": 0.99, "easy_axis": "c", "direction_is_clear_of_the_known_error": null, "orbital_moments_μB": {"spins along c": {"Ru": -0.007, "Ir": -0.01, "O1": 0.005, "O2": 0.022, "O3": 0.005}, "spins along a": {"Ru": -0.01, "Ir": -0.007, "O1": 0.006, "O2": 0.014, "O3": 0.008}}}, "structure": {"cell": {"a": 5.878, "c": 14.514}, "sites": [["Na", "2a", 0, 0, 0], ["Ba", "2a", 0, 0, 0.2477], ["Ba", "2b", "1/3", "2/3", 0.0886], ["Ba", "2b", "1/3", "2/3", 0.4129], ["Ru", "2b", "1/3", "2/3", 0.6546], ["Ir", "2b", "1/3", "2/3", 0.8425], ["O", "6c", 0.1777, 0.8223, 0.5887], ["O", "6c", 0.1784, 0.8216, 0.9117], ["O", "6c", 0.4833, 0.5167, 0.7521]], "relaxed_in": "r²SCAN", "starting_structure": "a calculated one from the Materials Project"}, "ground_state": {"method": "r²SCAN", "program": "dft", "energy_above_hull_meV_per_atom": 0, "magnetic_order": "ferrimagnetic"}, "notes_on_the_results": {"notes": ["In the calculated order, spins are opposed in all of the Ir–Ru pairs at 2.73 Å. The real crystal's pattern can be another.", "These values may be far off, even in sign, since it is an insulator whose Ir has a d orbital of the minority spin that is 55% full.", "Spin–orbit coupling is added to the collinear state by second variation. In r²SCAN the spin moments within atomic spheres are Ru 1.31, Ir −1.02, O1 0.21, O2 −0.27, O3 −0.05 μB. The magnetic atoms are taken to be those of Ru and Ir. Without spin–orbit coupling, and on a rough k-mesh, the gap is about 0.7 eV.", "The easy axis comes out as c. Spins at right angles to it, along a, cost 0.99 meV per magnetic atom more, so K = 1.46 MJ/m³.", "In meV per magnetic atom, the energy along a less that along c is made of +1.02 from spin–orbit coupling in second variation and −0.02 from the dipolar fields between the atoms (without a sample's shape). Half the change in each element's spin–orbit energy is Na +0.00, Ba +0.06, Ru +0.17, Ir +0.73, O +0.06. That splits what two elements cause together equally between them, and would add up to the first part if second order were exact.", "Orbital moments are means over a site's atoms, projected on orthogonalised (Löwdin) atomic orbitals, in second variation, and positive where parallel to the atom's spin.", "The dipolar part is summed over the spin density of the run without spin–orbit coupling. It leaves out each atom's field on itself, taking an atom to be all the points that lie nearest to it.", "In its projected form, r²SCAN sees the spin density only along the direction that is being tested, so a tilt of the spins away from that direction has no exchange field.", "The finest k-mesh has 400 points, with a smearing of 0.05 eV. The directions are compared by their free energies at that smearing. The PAW data and the cutoff, of 627 eV, are the defaults of the DFT code.", "The remaining notes are on the crystal's structure and ground state.", "Without a U, the gap in r²SCAN of a compound with moments on an open d shell can be several times too narrow."]}, "run_times": {"this_property": ["r²SCAN single point (30 atoms, 50 k-points, spin-polarised): 36 s on 8 vCPUs (Intel Xeon).", "NumPy and SciPy, dipolar sum over the spin density: 22 s on 8 vCPUs (Intel Xeon).", "r²SCAN single point with force-theorem magnetic anisotropy, continued from the converged state, 2 runs (30 atoms, 50 k-points, spin-polarised): 72 s and 4.0 min (400-point k-mesh for the non-self-consistent bands) on 8 vCPUs (Intel Xeon).", "Together these used 49 vCPU-minutes."]}}